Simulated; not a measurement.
{"formula": "C10H8O6Pb", "space_group": "C2/c", "property": "spin–orbit splittings at the band edges", "method": {"name": "r²SCAN with spin–orbit coupling", "program": "dft", "known_error": "In our tests on 11 semiconductors with no atom heavier than tellurium, r²SCAN's split-off energies were typically 5% under the measured ones (in Carrier and Wei, arXiv:cond-mat/0403409), while its gaps are usually too narrow, and its spin splittings have had only one test against measurement (Sakano et al., arXiv:1205.3005)."}, "notes": ["The bands, and so the gap, were made self-consistent with spin–orbit coupling, with no atom moved.", "The crystal has an inversion, which with time reversal keeps every level twofold, so no band's spins are split.", "Coordinates of k are in the reciprocal axes of the conventional cell.", "The remaining notes are on the crystal's structure and ground state.", "The gap in r²SCAN+rVV10 is typically 20 to 30% too narrow, by our tests."], "structure": {"cell": {"a": 10.048, "b": 9.712, "c": 9.966, "beta": 100.13}, "sites": [["Pb", "4e", 0, 0.2398, 0.25], ["H", "8f", 0.0995, 0.183, 0.6593], ["H", "8f", 0.1489, 0.1757, 0.923], ["H", "8f", 0.1598, 0.4271, 0.9469], ["H", "8f", 0.1746, 0.3554, 0.5346], ["C", "8f", 0.0554, 0.1028, 0.5896], ["C", "8f", 0.0832, 0.0997, 0.9578], ["C", "8f", 0.1394, 0.0032, 0.5476], ["C", "8f", 0.1816, 0.4879, 0.7467], ["C", "8f", 0.2103, 0.4901, 0.4006], ["O", "8f", 0.1198, 0.4199, 0.1707], ["O", "8f", 0.1588, 0.3608, 0.4331], ["O", "8f", 0.2224, 0.3768, 0.7042]], "relaxed_in": "r²SCAN+rVV10", "starting_structure": "a measured one from the Crystallography Open Database"}, "values": {"r²SCAN_gap_without_the_coupling_eV": 4.26, "r²SCAN_gap_with_the_coupling_eV": 4.24, "valence_top_at": "zone-boundary point k = (1, 0, 0)", "conduction_bottom_at": "zone-boundary point k = (0.5, 0.5, 0)", "valence_spin_splitting_meV": 0, "valence_spin_splitting_coefficient_α_eV_Å": 0, "conduction_spin_splitting_meV": 0, "conduction_spin_splitting_coefficient_α_eV_Å": 0}, "ground_state": {"method": "r²SCAN+rVV10", "program": "dft", "energy_above_hull_meV_per_atom": 173, "magnetic_order": "none"}, "notes_on_the_results": {"notes": ["Without the coupling, the conduction edge at Γ has three levels within 284 meV. With it, the second pair of levels there lies 32 meV higher than the first, and the third 281 meV higher. The closest fit to one threefold level has a split-off energy of under 1 meV. That doesn't count as a value, since the fit misses one of the levels by 27 meV.", "Without the coupling, the valence edge isn't a threefold level that lies clear of the other bands, so it gets no split-off energy."]}, "run_times": {"this_property": ["r²SCAN single point, 2 runs (50 atoms): 9 s (24 k-points) and 16 s (96 k-points) on 16 vCPUs (AMD EPYC).", "r²SCAN single point with band energies, 2 runs (50 atoms, 24 k-points): 12 s (bands at 42 k-points) and 16 s (bands at 19 k-points) on 16 vCPUs (AMD EPYC).", "r²SCAN+SOC single point with band energies (50 atoms, 24 k-points, with a search for the band edges over many further k-points): 37 s on 16 vCPUs (AMD EPYC).", "Together these used 24 vCPU-minutes."]}}